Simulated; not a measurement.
{"formula": "La2SnSi", "space_group": "Amm2", "property": "Bader charges", "method": {"name": "r²SCAN, with Bader's analysis of the density", "program": "our DFT code", "known_error": "In our tests on over 100 crystals, our DFT code's and VASP's mean charges of an element differed by 0.01 e in the median, and by about 0.3 e at most, in perchlorates, where our DFT code's match a calculation with all the electrons."}, "notes": ["A Bader charge is not an oxidation state: in a salt it's usually smaller, and in an alloy it also counts how the atoms share the space.", "Our own script averages the atoms' charges, and gives any maximum of the density on a bond between two like atoms of a non-metal or metalloid to those atoms.", "Electrons between the atoms, as in an electride, count as an atom's unless the density has a maximum there.", "The values leave out spin–orbit coupling."], "caution": "The crystal's structure or ground state is in some doubt; see the notes after the results.", "values": {"mean_charges_e": {"La": 1.27, "Sn": -1.19, "Si": -1.34}, "mean_basin_volumes_Å3": {"La": 26.1, "Sn": 34.6, "Si": 29.4}}, "structure": {"cell": {"a": 6.955, "b": 4.709, "c": 14.188}, "sites": [["La", "2a", 0, 0, 0], ["La", "2a", 0, 0, 0.2575], ["La", "2b", 0.5, 0, 0.0922], ["La", "2b", 0.5, 0, 0.8059], ["Sn", "4c", 0.2935, 0, 0.4398], ["Si", "4c", 0.1809, 0, 0.639]], "relaxed_in": "r²SCAN", "starting_structure": "a calculated one from the Alexandria database"}, "ground_state": {"method": "r²SCAN", "program": "our DFT code", "energy_above_hull_meV_per_atom": 38, "magnetic_order": "ferromagnetic", "kind_of_order_is_decided_in_this_method": false}, "notes_on_the_results": {"notes": ["The remaining notes are on the crystal's structure and ground state.", "The magnetic order is undecided, since the lowest states are too close to rank with confidence. DFT often gives a metal weak moments that the real one lacks, so this one's may not be real."]}, "run_times": {"this_property": ["Our DFT code, r²SCAN single point with Bader charges (8 atoms, 384 k-points, spin-polarised): 75 s on 16 vCPUs (AMD EPYC)."]}}